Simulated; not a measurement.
{"reaction": "[Ga(H₂O)₆]³⁺ + C₆H₈N₃O₂⁻ ⇌ [Ga(C₆H₈N₃O₂)(H₂O)₃]²⁺ + 3 H₂O", "what": "Binding of C₆H₈N₃O₂⁻, to give Ga(III) with 1 × L-histidinate, at a net charge of +2", "ligand": {"name": "L-histidinate", "as_a_neutral_molecule": "C₆H₉N₃O₂", "SMILES_without_its_movable_protons,_and_with_its_donors_numbered": "[NH2:1][C@@H](Cc1c[n-:5]c[n:4]1)C([O-:2])=[O:3]"}, "about": "An equilibrium in water at 25 °C and infinite dilution, of the sort that decides what wet etches, cleans and polishes dissolve and keep in solution. A complex here has one central atom, and is given in its lowest form found, with whatever number of bound waters that has. Ions and ligands are crossed to fill series, so many of these species would really precipitate, polymerise or react further, or form too slowly to be seen, and none of that is considered.", "series": ["Binding of C₆H₈N₃O₂⁻, to give M(III) with 1 × L-histidinate, at a net charge of +2", "Binding of L, with a charge of −1, to give Ga(III) with 1 × L, at a net charge of +2", "Binding of C₆H₈N₃O₂⁻, to give Ga(III) with n × L-histidinate, at a net charge of +3 − n"], "method": {"solvent": "There are two models of the water, both inside a continuum. The fuller one gives each solute 12 explicit outer waters, beyond any that are bound to its centre. The other has no outer waters. The continuum has no hydrogen bonds, and hydrates small or highly charged ions too weakly, so without outer waters a reaction that neutralises charge is often too favourable by many powers of ten.", "structures": "The learned potential OrbMol-v2, with a cheap continuum and corrections from DFT, searched the number of bound waters, the donors, the protons' places, the shape and the conformation. The lowest forms were then relaxed in B3LYP-D4 by PySCF, in C-PCM water with SMD's radii, with def2-SVP on H to F, def2-TZVP on heavier atoms (less the main groups' f functions), and diffuse functions on N, chalcogens and halogens. They were ranked by their free energy in ωB97M-V, the main method, less 8 kJ/mol for each bound water, which is our estimate of its gain from outer waters. The lowest was given outer waters, as were any close second and any likely form with one or two more bound waters, which may last only among outer ones. The lowest of those was then taken, by that method and the potential's vibrations, or by DFT's own where those were in doubt. It's used in every method. The model with no outer waters uses the form from which that cluster was begun, which needn't be its own lowest. Except under its clusters, a species is described below as it is with no outer waters.", "outer_waters": "The learned potential searched about 250 arrangements of the outer waters on that form, and B3LYP-D4 relaxed the whole of the likeliest cluster in which the solute keeps its protons and ligands. Its vibrations are from one-sided differences of DFT's forces, less the potential's estimate of their anharmonic error. A solute X has the chemical potential of X(H₂O)₁₂, less that of (H₂O)₁₂ at a twelfth of the liquid's concentration. One minimum so stands for the liquid's many arrangements. Bound waters may come off as it relaxes, which leaves more than 12 outer ones, and those further ones are subtracted at water's own chemical potential. The solute's conformation isn't searched again among the waters, so it may keep an inner hydrogen bond that they would really open. A free ligand, or an ion with only water's ligands, usually has the mean of two or three independent searches. Any CCSD(T) value with outer waters is ωB97M-V's, plus what CCSD(T) changes in the reaction without them, in which each proton is for this counted as H₃O⁺ less H₂O. There is none if a species has another form among the waters.", "free_energies": "All methods share the terms for nuclear motion: a rigid rotor with B3LYP-D4's unscaled harmonic vibrations, from differences of its forces, with Grimme's free-rotor entropy for modes under about 100 cm⁻¹. Small imaginary wavenumbers, which waters' nearly free turns often give, count as real. The terms include the spin's multiplicity and the symmetry number, which for a complex and its clusters is that of its donors on the nearest ideal polyhedron, halved if it's chiral and its ligand isn't. A linear complex has the whole molecule's, if that is larger. Other forms, conformers and orbital degeneracy aren't counted. Solutes are at 1 mol/L, and water is the pure liquid.", "energies": "Final energies are single points by PySCF, in the def2-TZVPD basis with density fitting, in SMD's continuum of water at 25 °C, with SMD18's radii for Br and I and at least 2 Å for each metal. Elements past Kr have def2's scalar-relativistic core potentials, and there is no other relativity, no spin–orbit coupling and no counterpoise correction. The second continuum is C-PCM, with 1.2 times the van der Waals radii (1.32 Å for H, and at least 2.4 Å for metals) and no surface tensions. The values in a vacuum are on the same structures. There most ions with two or more negative charges don't bind their last electrons, which only the basis holds in.", "water": "With outer waters, a water molecule's chemical potential is the step from (H₂O)₁₂ to (H₂O)₁₃, by the means of about 16 searches of each. Without them, it's that of one molecule in the continuum, at 55.34 mol/L.", "properties": "Charges, spins and Wiberg's bond orders are of ωB97M-V's orbitals in SMD, in intrinsic atomic orbitals that are built on the free atoms' Hartree–Fock orbitals. The frontier levels are that calculation's too, where the lowest empty one is often a diffuse state, and the dipole is about the centre of mass.", "tests": "Of 464 species that were searched again with twice the starts, 13 came out over 14 kJ/mol lower with outer waters, which is 2.5 powers of ten in a constant, and 13 as much higher. The largest fall was 25 kJ/mol. Of 925 searches of outer waters on ions that had several, 1 ended over 25 kJ/mol above their middle one, or the lower of two. Such a stray is left out, but wouldn't be noticed in a complex with a ligand, which nearly always has only one. In 189 reactions with no outer waters, ωB97M-V/def2-QZVPPD was 2.9 kJ/mol from the main method on average (4.2% of their free energies' mean size). In 189 reactions with no outer waters, ωB97M-V by Psi4 was 0.9 kJ/mol from the main method on average (1.3% of their free energies' mean size).", "runs": "The runs below include those on rival forms, whose warnings needn't apply to the forms that are used."}, "results": [{"model": "with 12 outer waters", "equation": "[Ga(H₂O)₆]³⁺ + C₆H₈N₃O₂⁻ ⇌ [Ga(C₆H₈N₃O₂)(H₂O)₃]²⁺ + 3 H₂O", "known_error": "Against 553 binding constants that were measured, or follow from measured constants, ωB97M-V's values with 12 outer waters were 2.5 powers of ten off on average (50% of their mean size), with a mean error of +1.8. The other methods' average misses were: PBE0-D3(BJ) 3.3, r²SCAN-D4 2.9, CCSD(T) 2.5 (on 131). Between like-charged cases that differ only in the ion or the ligand, the 2741 changes were off by 67% of their measured mean size, and 92% of the 1754 of a power of ten or more had the right sign. Within one oxidation state, the 2708 changes were off by 67% of their measured mean size, and 92% of the 1736 of a power of ten or more had the right sign. The check of ωB97M-V, whose marks were 2 powers of ten, 50% and 85%, was missed. For the 80 with a ligand that we class, like this one, as binding by three or more donors, the mean error was +6.2, with a standard deviation of 4.0. For the 51 with this case's charges, the mean error was +0.3, with a standard deviation of 2.1. For the 7 with this ion, the mean error was +3.3, with a standard deviation of 3.2. For the 4 with this ligand, the mean error was +4.6.", "scatter": "Independent searches of one solute's outer waters scatter by about 6 kJ/mol, which here is a standard deviation of about 1.3 in the value.", "log₁₀ K of binding": {"ωB97M-V": 13.7, "PBE0-D3(BJ)": 16.3, "r²SCAN-D4": 13.0}, "agreement": "The 3 methods agree in sign, and span 3.3, or 24% of ωB97M-V's value. They share the structures and the model of the water, whose errors aren't in that spread."}, {"model": "with no outer waters", "equation": "[Ga(H₂O)₆]³⁺ + C₆H₈N₃O₂⁻ ⇌ [Ga(C₆H₈N₃O₂)(H₂O)₃]²⁺ + 3 H₂O", "known_error": "Against 553 binding constants that were measured, or follow from measured constants, ωB97M-V's values with no outer waters were 9.3 powers of ten off on average (185% of their mean size), with a mean error of +9.3. The other methods' average misses were: PBE0-D3(BJ) 10.0, r²SCAN-D4 10.1, LC-ωPBE-D3(BJ) 10.4, CCSD(T) 9.1 (on 188). Between like-charged cases that differ only in the ion or the ligand, the 2741 changes were off by 121% of their measured mean size, and 93% of the 1754 of a power of ten or more had the right sign. Within one oxidation state, the 2708 changes were off by 120% of their measured mean size, and 93% of the 1736 of a power of ten or more had the right sign. The check of ωB97M-V, whose marks were 2 powers of ten, 50% and 85%, was missed. For the 80 with a ligand that we class, like this one, as binding by three or more donors, the mean error was +16.8, with a standard deviation of 9.9. For the 51 with this case's charges, the mean error was +10.5, with a standard deviation of 5.4. For the 7 with this ion, the mean error was +16.2, with a standard deviation of 8.6. For the 4 with this ligand, the mean error was +11.7.", "log₁₀ K of binding": {"ωB97M-V": 30.1, "PBE0-D3(BJ)": 31.3, "r²SCAN-D4": 29.5, "LC-ωPBE-D3(BJ)": 33.4}, "agreement": "The 4 methods agree in sign, and span 3.9, or 13% of ωB97M-V's value. They share the structures and the model of the water, whose errors aren't in that spread.", "in_another_continuum": {"ωB97M-V in C-PCM": 40.9}}], "free_energy's_parts_kJ_per_mol": {"ωB97M-V energy in a vacuum": -1393.7, "ωB97M-V SMD solvation": 1256.8, "B3LYP-D4 nuclear motion, with spin and symmetry": -34.7, "total with no outer waters": -171.6, "ωB97M-V change to the model with outer waters": 93.5, "total with 12 outer waters": -78.1}, "species": [{"species": "[Ga(H₂O)₆]³⁺", "spin": "singlet", "coordination_number": 6, "shape": "octahedral", "bonds_to_the_centre": [{"donor": "H₂O", "B3LYP-D4_lengths_Å": [1.991, 1.992, 1.993, 1.997, 1.997, 1.997], "ωB97M-V_bond_orders": [0.4, 0.4, 0.4, 0.41, 0.41, 0.41]}], "ωB97M-V_charges_e": {"Ga": 1.45, "H₂O, on average": 0.26}, "most_positive_proton": {"on": "O", "ωB97M-V_charge_e": 0.459, "B3LYP-D4_bond_length_Å": 0.974}, "ωB97M-V_levels_eV": {"highest filled": -13.334, "lowest empty": 0.024}, "ωB97M-V_dipole_D": 5.44, "ωB97M-V_SMD_solvation_energy_kJ_per_mol": -2002.0, "B3LYP-D4_zero_point_energy_kJ_per_mol": 399.4, "symmetry_number": 24, "searched": {"relaxations by the learned potential": 264, "constitutions ranked by DFT": 7, "forms that DFT began to relax": 4}, "its_clusters_with_outer_waters": [{"hydrogen_bonds_given_to_the_outer_waters": 12, "hydrogen_bonds_taken_from_them": 1, "ωB97M-V_charge_on_them_e": 1.03, "B3LYP-D4_bonds_to_the_centre_Å": {"H₂O": [1.981, 1.985, 1.989, 1.994, 2.031, 2.034]}, "ωB97M-V_chemical_potential_less_that_with_no_outer_waters_kJ_per_mol": -91.6}, {"hydrogen_bonds_given_to_the_outer_waters": 12, "hydrogen_bonds_taken_from_them": 2, "ωB97M-V_charge_on_them_e": 1.04, "B3LYP-D4_bonds_to_the_centre_Å": {"H₂O": [1.981, 1.982, 1.991, 1.997, 2.013, 2.026]}, "ωB97M-V_chemical_potential_less_that_with_no_outer_waters_kJ_per_mol": -92.7}, {"hydrogen_bonds_given_to_the_outer_waters": 12, "hydrogen_bonds_taken_from_them": 1, "ωB97M-V_charge_on_them_e": 1.04, "B3LYP-D4_bonds_to_the_centre_Å": {"H₂O": [1.988, 1.988, 1.991, 1.993, 2.008, 2.031]}, "ωB97M-V_chemical_potential_less_that_with_no_outer_waters_kJ_per_mol": -103.5}]}, {"species": "C₆H₈N₃O₂⁻", "spin": "singlet", "the_ligands'_movable_protons_are_on": {"ring N (like atom 4)": 1}, "most_positive_proton": {"on": "N", "ωB97M-V_charge_e": 0.343, "B3LYP-D4_bond_length_Å": 1.027}, "ωB97M-V_most_negative_donor's_charge_e": -0.76, "ωB97M-V_levels_eV": {"highest filled": -8.426, "lowest empty": 1.103}, "ωB97M-V_dipole_D": 8.77, "ωB97M-V_SMD_solvation_energy_kJ_per_mol": -278.2, "B3LYP-D4_zero_point_energy_kJ_per_mol": 387.1, "symmetry_number": 1, "searched": {"relaxations by the learned potential": 440, "constitutions ranked by DFT": 8, "forms that DFT began to relax": 18}, "other_forms": [{"form": "C₆H₈N₃O₂⁻", "spin": "singlet", "the_ligands'_movable_protons_are_on": {"ring N (like atom 5)": 1}, "free_energy_above_it_with_no_outer_waters_kJ_per_mol": {"ωB97M-V": -2.7, "PBE0-D3(BJ)": -1.7, "r²SCAN-D4": -2.8, "LC-ωPBE-D3(BJ)": -2.7}}], "forms_compared_with_outer_waters": {"about": "Each is from its own search, and as DFT left it. Their free energies are by ωB97M-V and the learned potential's vibrations, and are unsure by about 10 kJ/mol. ", "forms": [{"form": "C₆H₈N₃O₂⁻", "spin": "singlet", "the_ligands'_movable_protons_are_on": {"ring N (like atom 4)": 1}, "free_energy_kJ_per_mol": 0}, {"form": "C₆H₈N₃O₂⁻", "spin": "singlet", "the_ligands'_movable_protons_are_on": {"ring N (like atom 5)": 1}, "free_energy_kJ_per_mol": 1}]}, "its_clusters_with_outer_waters": [{"hydrogen_bonds_given_to_the_outer_waters": 1, "hydrogen_bonds_taken_from_them": 7, "ωB97M-V_charge_on_them_e": -0.47, "ωB97M-V_chemical_potential_less_that_with_no_outer_waters_kJ_per_mol": -13.9}, {"hydrogen_bonds_given_to_the_outer_waters": 1, "hydrogen_bonds_taken_from_them": 8, "ωB97M-V_charge_on_them_e": -0.51, "ωB97M-V_chemical_potential_less_that_with_no_outer_waters_kJ_per_mol": -20.8}, {"hydrogen_bonds_given_to_the_outer_waters": 1, "hydrogen_bonds_taken_from_them": 7, "ωB97M-V_charge_on_them_e": -0.48, "ωB97M-V_chemical_potential_less_that_with_no_outer_waters_kJ_per_mol": -19.3}]}, {"species": "[Ga(C₆H₈N₃O₂)(H₂O)₃]²⁺", "spin": "singlet", "coordination_number": 6, "shape": "octahedral", "opposite_each_other": ["H₂O and amine N of C₆H₈N₃O₂", "H₂O and carboxyl O of C₆H₈N₃O₂", "H₂O and ring N (like atom 4) of C₆H₈N₃O₂"], "bonds_to_the_centre": [{"donor": "carboxyl O of C₆H₈N₃O₂", "B3LYP-D4_lengths_Å": [1.972], "ωB97M-V_bond_orders": [0.45]}, {"donor": "ring N (like atom 4) of C₆H₈N₃O₂", "B3LYP-D4_lengths_Å": [2.011], "ωB97M-V_bond_orders": [0.48]}, {"donor": "amine N of C₆H₈N₃O₂", "B3LYP-D4_lengths_Å": [2.045], "ωB97M-V_bond_orders": [0.43]}, {"donor": "H₂O", "B3LYP-D4_lengths_Å": [2.028, 2.031, 2.065], "ωB97M-V_bond_orders": [0.38, 0.38, 0.36]}], "ωB97M-V_charges_e": {"Ga": 1.31, "C₆H₈N₃O₂": -0.03, "H₂O, on average": 0.24}, "the_ligands'_movable_protons_are_on": {"ring N (like atom 5)": 1}, "most_positive_proton": {"on": "O", "ωB97M-V_charge_e": 0.454, "B3LYP-D4_bond_length_Å": 0.974}, "ωB97M-V_levels_eV": {"highest filled": -9.326, "lowest empty": 0.355}, "ωB97M-V_dipole_D": 19.12, "ωB97M-V_SMD_solvation_energy_kJ_per_mol": -931.1, "B3LYP-D4_zero_point_energy_kJ_per_mol": 603.2, "symmetry_number": 1, "searched": {"relaxations by the learned potential": 264, "constitutions ranked by DFT": 32, "forms that DFT began to relax": 9}, "B3LYP-D4_harmonic_wavenumbers_cm⁻¹": "54 71 98 111 126 138 148 169 175 186 205 218 229 242 255 284 304 315 339 364 381 409 463 467 494 504 538 597 624 649 683 695 705 720 725 735 750 810 833 870 894 924 948 996 1047 1080 1090 1124 1160 1178 1227 1238 1295 1323 1338 1366 1374 1388 1425 1496 1548 1586 1595 1601 1610 1627 1692 3051 3122 3125 3290 3297 3464 3529 3591 3715 3717 3721 3787 3789 3791", "B3LYP-D4_atoms_Å": "Ga 0.000 0.000 0.000; N 0.087 -1.989 0.471; C -1.187 -2.242 1.189; C -1.048 -1.840 2.666; C -0.707 -0.397 2.916; C -0.796 0.309 4.089; N -0.321 1.573 3.817; C 0.036 1.638 2.529; N -0.183 0.457 1.950; C -2.307 -1.445 0.488; O -1.921 -0.407 -0.187; O -3.480 -1.791 0.612; H 0.895 -2.255 1.043; H 0.136 -2.556 -0.381; H -1.449 -3.307 1.143; H -0.267 -2.483 3.106; H -1.984 -2.088 3.186; H -1.149 0.019 5.074; H 0.431 2.524 2.041; O 1.987 0.417 -0.001; O -0.326 1.927 -0.541; O 0.316 -0.450 -1.991; H -0.254 2.343 4.483; H 2.436 0.401 0.863; H 2.548 -0.090 -0.615; H -1.173 2.092 -0.991; H 0.364 2.348 -1.084; H -0.482 -0.775 -2.444; H 0.664 0.270 -2.546", "its_clusters_with_outer_waters": [{"hydrogen_bonds_given_to_the_outer_waters": 8, "hydrogen_bonds_taken_from_them": 3, "ωB97M-V_charge_on_them_e": 0.46, "B3LYP-D4_bonds_to_the_centre_Å": {"carboxyl O of C₆H₈N₃O₂": [2.023], "ring N (like atom 4) of C₆H₈N₃O₂": [2.034], "amine N of C₆H₈N₃O₂": [2.06], "H₂O": [1.972, 2.002, 2.064]}, "ωB97M-V_chemical_potential_less_that_with_no_outer_waters_kJ_per_mol": -47.5}], "the_first_cluster's_B3LYP-D4_atoms_Å": "Ga 0.000 0.000 0.000; N -0.222 -2.014 0.374; C -1.590 -2.187 0.910; C -1.613 -1.850 2.411; C -1.300 -0.418 2.734; C -1.704 0.328 3.814; N -1.144 1.576 3.658; C -0.442 1.588 2.519; N -0.505 0.393 1.931; C -2.531 -1.259 0.125; O -1.970 -0.224 -0.404; O -3.739 -1.506 0.064; H 0.475 -2.380 1.028; H -0.120 -2.545 -0.504; H -1.934 -3.220 0.774; H -0.887 -2.520 2.903; H -2.601 -2.102 2.820; H -2.336 0.074 4.660; H 0.079 2.458 2.133; O 1.980 -0.081 0.289; O 0.065 1.939 -0.355; O 0.317 -0.328 -2.013; H -1.305 2.425 4.231; H 2.329 0.476 1.046; H 2.504 0.150 -0.521; H -0.754 2.526 -0.326; H 0.717 2.326 -1.001; H -0.306 0.205 -2.591; H 1.238 -0.078 -2.285; O -3.325 1.613 -1.796; H -2.861 0.938 -1.238; H -4.242 1.261 -1.824; O 2.884 1.317 2.338; H 2.488 2.202 2.389; H 3.842 1.474 2.312; O -5.581 0.064 -1.325; H -5.939 -0.484 -2.039; H -4.942 -0.519 -0.850; O -1.330 1.118 -3.560; H -1.609 0.635 -4.354; H -2.161 1.303 -3.048; O -2.024 3.516 -0.322; H -2.671 2.955 -0.813; H -1.771 4.231 -0.962; O -2.879 4.491 2.119; H -2.565 4.150 1.246; H -3.280 5.351 1.927; O 1.794 3.028 -2.086; H 1.201 3.295 -2.836; H 2.228 3.838 -1.777; O -1.715 4.164 4.589; H -2.079 4.369 3.694; H -0.943 4.742 4.689; O -0.104 3.525 -3.926; H 0.067 3.715 -4.861; H -0.578 2.654 -3.899; O -0.238 -3.061 -2.433; H 0.026 -2.121 -2.507; H 0.515 -3.561 -2.782; O 2.847 0.561 -2.165; H 3.623 0.358 -2.709; H 2.658 1.527 -2.254; O -1.193 5.344 -2.158; H -1.908 5.856 -2.567; H -0.853 4.755 -2.873"}], "run_times": ["a search by a learned potential (OrbMol-v2, with a cheap continuum), with single points by B3LYP-D4 in C-PCM water in PySCF, 2 runs (3 to 22 atoms): 18 to 231 s each on 8 vCPUs (AMD EPYC).", "relaxation of the likeliest forms by B3LYP-D4 in C-PCM water, in PySCF, 3 runs (19 atoms): 287 to 597 s each on 8 vCPUs (AMD EPYC).", "a search by a learned potential (OrbMol-v2, with a cheap continuum), with single points and forces by B3LYP-D4 in C-PCM water in PySCF (22 atoms): 124 s on 8 vCPUs (Intel Xeon).", "relaxation of the likeliest forms by B3LYP-D4 in C-PCM water, in PySCF (3 atoms): 17 s on 4 vCPUs (AMD EPYC).", "vibrations by B3LYP-D4 in C-PCM water, in PySCF (3 atoms): 5 s on 4 vCPUs (AMD EPYC).", "def2-TZVPD single points in PySCF, in four functionals in SMD water, and in ωB97M-V also in C-PCM and a vacuum, 8 runs (3 to 19 atoms): 11 to 526 s each on 4 vCPUs (AMD EPYC, Intel Xeon).", "vibrations by B3LYP-D4 in C-PCM water, in PySCF, 4 runs (19 to 29 atoms): 224 to 1,372 s each on 16 vCPUs (AMD EPYC, Intel Xeon).", "a search of outer waters by a learned potential (OrbMol-v2, with a cheap continuum), 10 runs (55 to 65 atoms): 715 to 1,378 s each on 32 vCPUs (AMD EPYC, Intel Xeon).", "relaxation with outer waters by B3LYP-D4 in C-PCM water, in PySCF, 9 runs (55 atoms): 715 to 1,252 s each on 16 vCPUs (AMD EPYC, Intel Xeon).", "vibrations with outer waters by B3LYP-D4 in C-PCM water, in PySCF, 16 runs (55 to 65 atoms): 1,542 to 4,064 s each on 32 vCPUs (AMD EPYC, Intel Xeon).", "def2-TZVPD single points in PySCF, in three functionals in SMD water, 3 runs (55 atoms): 912 to 1,044 s each on 16 vCPUs (AMD EPYC).", "a search by a learned potential (OrbMol-v2, with a cheap continuum), with single points by B3LYP-D4 in C-PCM water in PySCF (19 atoms): 250 s on 16 vCPUs (AMD EPYC).", "a search by a learned potential (OrbMol-v2, with a cheap continuum), with single points and forces by B3LYP-D4 in C-PCM water in PySCF, 2 runs (19 to 35 atoms): 260 to 1,469 s each on 16 vCPUs (AMD EPYC).", "def2-TZVPD single points in PySCF, in three functionals in SMD water, 7 runs (55 to 65 atoms): 621 to 1,268 s each on 32 vCPUs (AMD EPYC, Intel Xeon).", "relaxation of the likeliest forms by B3LYP-D4 in C-PCM water, in PySCF (35 atoms): 1,424 s on 16 vCPUs (AMD EPYC).", "def2-TZVPD single points in PySCF, in four functionals in SMD water, and in ωB97M-V also in C-PCM and a vacuum, 4 runs (29 to 32 atoms): 762 to 1,281 s each on 8 vCPUs (AMD EPYC).", "relaxation with outer waters by B3LYP-D4 in C-PCM water, in PySCF (65 atoms): 1,898 s on 32 vCPUs (AMD EPYC)."]}